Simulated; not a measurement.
{"series": "The resistivity of Ga in place of an atom in conductors for wiring (those whose own defects typically add over 60 µΩ·cm per at.%)", "what_changes": "the conductor, and the site in a compound", "about": "These values are gathered from the members' own records, and the series may have further members that aren't given here. A pair of members is compared in the methods that have both. The methods disagree on it if two put it in opposite orders, each by more than any stated margin, and it's otherwise too close to tell if one is within that margin. Signs are counted likewise. A percentage is null where the mean size is within the margin. Agreement between methods doesn't show that they're right.", "quantities": [{"quantity": "the added resistivity in the dilute limit, in µΩ·cm per at.%, as a mean over directions", "methods_and_checks": ["The cold residual resistivity of a lone relaxed defect, by plane-wave PAW DFT, with no spin–orbit coupling. This method passed its lab check on elemental metals. The main method differed from the measured residual resistivities of 67 solutes and vacancies, in 12 elemental metals, by 30% on average, where our limit for passing is 35%. The 6 vacancies were off by a factor of 1.6 on average (5 too high), and the 12 solutes in cobalt by a factor of 1.6 on average (11 too low). The worst was a magnetic solute, too low by a factor of 4.9 in r²SCAN, but within a quarter in three other functionals. The main method differed from 6 less certain values, among them Ru's only two, by a factor of 2.3 on average. We found no measurement for Rh, Ir or a compound."], "members": [{"member": "CoSi: Ga on the Co site", "note": "Its final runs have a smearing of 0.03 eV, in place of our usual 0.1, unless this note says otherwise. Defects add very much in this crystal, as they do in semimetals. The value is only the slope at vanishing concentration, with the pure, cold crystal's Fermi level. A whole at.% would shift and blur the bands, and may add far less, as it may at room temperature. The small cell's value is 82% higher, so the large one's may not have converged. Its r²SCAN energy of formation is about 0.5 eV lower than in the small cell, and so may not have converged. In r²SCAN, PBEsol, RPBE and LAK the program warns that the defect's disturbance fills the supercell.", "r²SCAN": 1620.0, "PBEsol": 1310.0, "RPBE": 1260.0, "LAK": 2070.0}, {"member": "CoSi: Ga on the Si site", "note": "Its final runs have a smearing of 0.03 eV, in place of our usual 0.1, unless this note says otherwise. Defects add very much in this crystal, as they do in semimetals. The value is only the slope at vanishing concentration, with the pure, cold crystal's Fermi level. A whole at.% would shift and blur the bands, and may add far less, as it may at room temperature.", "r²SCAN": 67.9, "PBEsol": 52.1, "RPBE": 54.4, "LAK": 99.0}, {"member": "MoSi2: Ga on the Mo site", "note": "Defects add very much in this crystal, as they do in semimetals. The value is only the slope at vanishing concentration, with the pure, cold crystal's Fermi level. A whole at.% would shift and blur the bands, and may add far less, as it may at room temperature. The small cell's value is 46% higher, so the large one's may not have converged. Its r²SCAN energy of formation is about 0.4 eV lower than in the small cell, and so may not have converged. In r²SCAN, PBEsol, RPBE and LAK the program warns that the defect's disturbance fills the supercell.", "r²SCAN": 218.0, "PBEsol": 191.0, "RPBE": 199.0, "LAK": 254.0}, {"member": "MoSi2: Ga on the Si site", "note": "Defects add very much in this crystal, as they do in semimetals. The value is only the slope at vanishing concentration, with the pure, cold crystal's Fermi level. A whole at.% would shift and blur the bands, and may add far less, as it may at room temperature. The small cell's value is 76% higher, so the large one's may not have converged. In r²SCAN, PBEsol, RPBE and LAK the program warns that the defect's disturbance fills the supercell.", "r²SCAN": 13.4, "PBEsol": 9.74, "RPBE": 11.0, "LAK": 19.0}], "agreement": {"margin": 0.1, "all methods": {"on_each_member's_sign": {"agree": 4, "disagree": 0}, "on_each_pair's_order": {"agree": 6, "disagree": 0}}, "PBEsol against r²SCAN": {"on_each_member's_sign": {"agree": 4, "disagree": 0}, "on_each_pair's_order": {"agree": 6, "disagree": 0}, "mean_difference": -89.1, "mean_absolute_difference_as_percent_of_the_mean_size": 18.6, "mean_absolute_difference_in_changes_between_members_as_percent_of_their_mean_size": 18.7}, "RPBE against r²SCAN": {"on_each_member's_sign": {"agree": 4, "disagree": 0}, "on_each_pair's_order": {"agree": 6, "disagree": 0}, "mean_difference": -98.7, "mean_absolute_difference_as_percent_of_the_mean_size": 20.6, "mean_absolute_difference_in_changes_between_members_as_percent_of_their_mean_size": 21.7}, "LAK against r²SCAN": {"on_each_member's_sign": {"agree": 4, "disagree": 0}, "on_each_pair's_order": {"agree": 6, "disagree": 0}, "mean_difference": 131.0, "mean_absolute_difference_as_percent_of_the_mean_size": 27.2, "mean_absolute_difference_in_changes_between_members_as_percent_of_their_mean_size": 26.9}}}]}